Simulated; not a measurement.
{"formula": "Mn2Mo3O8", "space_group": "P6_3mc", "property": "the gap and the moments in HISS, a hybrid with two range separations", "method": {"name": "a middle-range hybrid, starting from the crystal as relaxed in r²SCAN+U (U = 1.7 eV on Mn and 2.7 eV on Mo)", "program": "dft", "run_in": "HISS", "in_general": "HISS has exact exchange only at middle range (Lucero et al., 2012). Spin–orbit coupling and zero-point motion are left out. Allowing for those, in our tests it usually beat HSE06 in main-group semiconductors above 1.5 eV (tetrahedral ones mostly within 0.3), copper and silver halides, and wide-gap ionic crystals, though there it stays too narrow. Narrower gaps were too wide, and transition-metal oxides' by up to 3 eV. The DFT code gives the levels and the moments, and our own scripts find the band edges among them.", "caveats": ["The authors of HISS fitted its three parameters partly to the band gaps of a small set of solids, and this crystal may have been among them."]}, "notes": ["The DFT code calculated the crystal as relaxed in r²SCAN+U, with no atom moved and in its magnetic order, in HISS, which has exact exchange only at middle range, on PBE: at most 36%, where two electrons are 0.8 Å apart, and none where they meet or are far apart."], "structure": {"cell": {"a": 5.799, "c": 10.303}, "sites": [["Mn", "2b", "1/3", "2/3", 0], ["Mn", "2b", "1/3", "2/3", 0.4381], ["Mo", "6c", 0.1453, 0.8547, 0.7021], ["O", "2a", 0, 0, 0.0637], ["O", "2b", "1/3", "2/3", 0.8031], ["O", "6c", 0.1644, 0.8356, 0.3159], ["O", "6c", 0.4876, 0.5124, 0.5929]], "relaxed_in": "r²SCAN+U (U = 1.7 eV on Mn and 2.7 eV on Mo)", "starting_structure": "a measured one from the Crystallography Open Database"}, "values": {"band_gap_by_HISS_in_eV": 3.24, "excess_of_the_least_direct_gap_over_the_band_gap_by_HISS_in_eV": 0.05}, "notes_on_the_results": {"notes": ["Band gap (HISS): 3.24 eV, indirect, from K to L. The least direct gap is 3.29 eV, at M. r²SCAN+U's own gap is 1.98 eV, and direct.", "Moments in HISS: Mn1 4.08 (4.03 before), Mn2 4.22 (4.17 before) μB, with a net moment of 0.00 μB per formula unit."]}, "run_times": {"this_calculation": ["HISS single point with band energies (26 atoms, 32 k-points, bands at 2 k-points, spin-polarised): 2.9 min on 16 vCPUs (AMD EPYC)."]}}